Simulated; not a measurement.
{"formula": "C28H24N6NiO4S4", "space_group": "P-1", "property": "Bader charges", "method": {"name": "r²SCAN+rVV10, with Bader's analysis of the density", "program": "our DFT code", "known_error": "In our tests on over 100 crystals, our DFT code's and VASP's mean charges of an element differed by 0.01 e in the median, and by about 0.3 e at most, in perchlorates, where our DFT code's match a calculation with all the electrons."}, "notes": ["Sites are numbered by element in the order of the structure's list, and are given only where an element's atoms differ by 0.05 e or more.", "A Bader charge is not an oxidation state: in a salt it's usually smaller, and in an alloy it also counts how the atoms share the space.", "Our own script averages the atoms' charges, and gives any maximum of the density on a bond between two like atoms of a non-metal or metalloid to those atoms."], "caution": "The crystal's structure or ground state is in some doubt; see the notes after the results.", "structure": {"cell": {"a": 8.477, "b": 9.085, "c": 9.691, "alpha": 81.33, "beta": 76.86, "gamma": 84.75}, "sites": [["N", "2i", 0.0267, 0.5415, 0.6739], ["N", "2i", 0.2758, 0.0872, 0.6482], ["N", "2i", 0.3189, 0.4389, 0.9712], ["H", "2i", 0.0464, 0.0693, 0.6062], ["H", "2i", 0.1159, 0.2535, 0.5778], ["H", "2i", 0.2091, 0.6933, 0.2504], ["H", "2i", 0.1259, 0.5772, 0.3698], ["H", "2i", 0.1978, 0.1267, 0.4531], ["H", "2i", 0.2068, 0.7763, 0.4393], ["H", "2i", 0.2395, 0.29, 0.7229], ["H", "2i", 0.3624, 0.2597, 0.1875], ["H", "2i", 0.3825, 0.6174, 0.5159], ["H", "2i", 0.4025, 1.0148, 0.1237], ["H", "2i", 0.4176, 0.4475, 0.3293], ["H", "2i", 0.4447, 0.2369, 0.871], ["Ni", "1a", 0, 0, 0], ["C", "2i", 0.0341, 0.6189, 0.757], ["C", "2i", 0.0455, 0.7173, 0.8528], ["C", "2i", 0.1498, 0.6865, 0.9448], ["C", "2i", 0.15, 0.1374, 0.565], ["C", "2i", 0.2428, 0.5509, 0.9575], ["C", "2i", 0.3089, 0.1839, 0.7272], ["C", "2i", 0.323, 0.8366, 0.5682], ["C", "2i", 0.3544, 0.9462, 0.6479], ["C", "2i", 0.4091, 0.6988, 0.5771], ["C", "2i", 0.4252, 0.1525, 0.81], ["C", "2i", 0.4469, 0.2339, 0.2577], ["C", "2i", 0.4785, 0.3372, 0.336], ["C", "2i", 0.4725, 0.9084, 0.7341], ["C", "2i", 0.4937, 0.9847, 0.187], ["O", "2i", 0.2138, 0.6451, 0.3468], ["O", "2i", 0.2113, 0.8652, 0.4887], ["S", "2i", 0.0715, 0.1165, 0.1521], ["S", "2i", 0.1694, 0.8205, 0.0486]], "relaxed_in": "r²SCAN+rVV10", "starting_structure": "a measured one from the Crystallography Open Database"}, "values": {"mean_charges_e": {"N": -1.3, "H": 0.23, "Ni": 0.55, "C": 0.26, "O": -1.23, "S": -0.15}, "charges_of_unlike_sites_e": {"N1": -1.32, "N2": -1.3, "N3": -1.27, "H1": 0.11, "H2": 0.06, "H3": 0.59, "H4": 0.63, "H5": 0.1, "H6": 0.65, "H7": 0.13, "H8": 0.1, "H9": 0.08, "H10": 0.1, "H11": 0.1, "H12": 0.15, "C1": 0.93, "C2": -0.02, "C3": -0.03, "C4": 0.28, "C5": 0.92, "C6": 0.5, "C7": 0.64, "C8": 0.41, "C9": -0.03, "C10": 0.03, "C11": -0.02, "C12": -0.03, "C13": 0.01, "C14": -0.02}, "mean_basin_volumes_Å3": {"N": 19.2, "H": 5.1, "Ni": 13.9, "C": 10.0, "O": 17.4, "S": 26.6}}, "ground_state": {"method": "r²SCAN+rVV10", "program": "our DFT code", "energy_above_hull_meV_per_atom": 255, "magnetic_order": "none"}, "notes_on_the_results": {"notes": ["The remaining notes are on the crystal's structure and ground state.", "Its volume ends 6% smaller than in the measured structure from which it began. The calculation leaves out thermal and zero-point expansion.", "In our tests on crystals of molecules, so narrow a gap in r²SCAN+rVV10 was typically 40 to 50% narrower than HSE06's."]}, "run_times": {"this_property": ["Our DFT code, r²SCAN+rVV10 single point with Bader charges (67 atoms, 60 k-points): 70 s on 16 vCPUs (Intel Xeon)."]}}